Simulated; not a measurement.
{"formula": "HfTi2Al", "space_group": "Cmcm", "property": "relaxed structure and formation energy", "method": {"name": "r²SCAN", "program": "dft", "known_error": "On alloys and other crystals with few anions or none in our tests, it missed measured formation enthalpies by 0.05 eV per atom and volumes by 1.5% on average. Its competing phases and elements may have used any of our builds. Put on one zero, their energies agreed within 0.13 meV per atom in nine of ten, but about one magnetic run in fifty ended in another state."}, "notes": ["A learned potential took the relaxation's first steps, and DFT finished it. No distortion of lower symmetry was looked for, except any that an order of spins or orbitals brings, so the crystal may be unstable against one.", "The values with spin–orbit coupling rest on a further run, with no atom moved and the spins started along c. All the others leave it out.", "The hull is built from a list of measured and predicted phases of these elements, in the same method. Most of those were relaxed by a learned potential and then loosely by DFT, which in a few left the potential's cell as it was.", "In our tests the cohesive energies of 22 transition metals missed by 0.4 eV per atom on average, and a compound carries its elements' errors in proportion.", "The states at the Fermi level are averaged over about 0.1 eV.", "The formation energy is relative to hcp Hf, ω-Ti (lower in r²SCAN than its usual form) and fcc Al.", "Our list of phases has no other structure of this formula, so none was compared."], "caution": "Some of these results are doubtful; see the notes after them.", "structure": {"cell": {"a": 5.909, "b": 10.211, "c": 4.744}, "sites": [["Hf", "4c", 0, 0.166, 0.25], ["Ti", "8g", 0.2345, 0.4191, 0.25], ["Al", "4c", 0, 0.6664, 0.25]], "relaxed_in": "r²SCAN", "before_relaxation": {"source": "a calculated one from the Open Quantum Materials Database", "space_group": "Cmcm", "cell": {"a": 5.951, "b": 10.104, "c": 4.75}, "sites": [["Hf", "4c", 0, 0.1619, 0.25], ["Ti", "8g", 0.2323, 0.4175, 0.25], ["Al", "4c", 0, 0.6669, 0.25]]}}, "values": {"formation_energy_eV_per_atom": -0.27, "energy_above_hull_meV_per_atom": 14, "cohesive_energy_eV_per_atom": 5.1, "band_gap_eV": 0.0, "states_at_fermi_level_per_eV_per_atom": 0.36, "unenhanced_sommerfeld_coefficient_mJ_per_K2_per_mol_of_atoms": 0.84, "density_g_per_cm3": 6.99, "volume_Å3_per_atom": 17.89, "magnetic_order": "antiferromagnetic", "kind_of_order_is_decided_in_this_method": false, "net_moment_μB_per_formula_unit": 0.0, "formation_energy_with_spin_orbit_eV_per_atom": -0.272, "band_gap_with_spin_orbit_eV": 0.0, "states_at_fermi_level_with_spin_orbit_per_eV_per_atom": 0.34, "dimensions_of_bonding": 3, "is_polar": false, "nearest_neighbours_Å": {"Ti–Ti": 2.77, "Ti–Al": 2.88, "Hf–Al": 2.92}, "neighbours": {"Hf": "4 Al (2 at 2.92 and 2 at 2.95 Å) and 8 Ti (2 at 2.93 and 6 at 2.97 Å) [anticuboctahedron]", "Ti": "4 Ti (1 at 2.77, 2 at 2.89 and 1 at 3.14 Å), 4 Al (3 at 2.88 and 1 at 3.02 Å) and 4 Hf (1 at 2.93 and 3 at 2.97 Å) [anticuboctahedron]", "Al": "8 Ti (6 at 2.88 and 2 at 3.02 Å) and 4 Hf (2 at 2.92 and 2 at 2.95 Å) [anticuboctahedron]"}, "lowest_mixture_of_other_formulas": [{"formula": "Ti3Al", "space_group": "P6_3/mmc", "share_of_atoms": 0.667, "formation_energy_eV_per_atom": -0.296, "structure_is_from": "the Materials Project"}, {"formula": "Hf4Al3", "space_group": "P6/mmm", "share_of_atoms": 0.194, "formation_energy_eV_per_atom": -0.446, "structure_is_from": "the Materials Project"}, {"formula": "Hf", "share_of_atoms": 0.139}], "energy_above_that_mixture_meV_per_atom": 14}, "notes_on_the_results": {"notes": ["The relaxed crystal is itself among the listed phases, one from OQMD.", "The magnetic order is undecided, since the lowest states are too close to rank with confidence. Only some starts reach its moments, and DFT often gives such a metal moments that the real one lacks, so this one's may not be real."]}, "run_times": {"relaxation_and_ground_state": ["The learned potential PET-MAD, first guess at the structure, which DFT may not use (8 atoms): 13 s on 4 vCPUs (AMD EPYC).", "r²SCAN single point, 12 runs (8 atoms): from 8 s (288 k-points, light settings) to 37 s (252 k-points, spin-polarised, light settings) on 4 vCPUs (AMD EPYC), summing to 3.5 min.", "r²SCAN single point, 9 runs (spin-polarised): from 12 s (16 atoms, 126 k-points, light settings) to 21 s (8 atoms, 672 k-points) on 16 vCPUs (AMD EPYC), summing to 2.6 min.", "r²SCAN relaxation, 2 runs (8 atoms, 256 k-points, 5 steps): 9 s and 26 s (spin-polarised) on 16 vCPUs (AMD EPYC).", "r²SCAN single point with band energies (8 atoms, 672 k-points, bands at 266 k-points, spin-polarised): 35 s on 16 vCPUs (AMD EPYC).", "r²SCAN single point with density of states (8 atoms, 126 k-points, 1,008-point k-mesh for the density of states, spin-polarised): 17 s on 16 vCPUs (AMD EPYC).", "r²SCAN+SOC single point with density of states (8 atoms, 126 k-points, 1,008-point k-mesh for the density of states): 53 s on 16 vCPUs (AMD EPYC).", "Together these used 94 vCPU-minutes."]}}